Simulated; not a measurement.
{"formula": "Li(NH3)2Cl", "space_group": "C2/c", "property": "effective masses", "method": {"name": "r²SCAN+rVV10 without spin–orbit coupling or phonons, as the bare bands' conductivity masses, averaged over each edge's carriers at 300 K", "program": "The DFT code and BoltzTraP2 26.3.1", "known_error": "We have no test on bands as narrow as its holes', whose masses depend strongly on the functional, and whose real carriers often hop as small polarons, while in our tests the electrons' masses of 12 semiconductors were 8% off HSE06's."}, "notes": ["A carrier's mass is the harmonic mean over directions.", "The distance to the next band is the least at one k-point, among the states within 0.1 eV of the edge.", "Coordinates of k are in the reciprocal axes of the conventional cell.", "The remaining notes are on the crystal's structure and ground state.", "The gap in r²SCAN+rVV10 is typically 20 to 30% too narrow, by our tests."], "caution": "The crystal's structure or ground state is in some doubt; see the notes after the results.", "values": {"electron_mass_mₑ": 0.58, "electron_masses_by_direction_mₑ": {"at 11° from a": 0.53, "across that direction": 0.62}, "electron_density_of_states_mass_mₑ": 0.58, "effective_density_of_conduction_states_at_300_K_per_cm3": 1.1e+19, "conduction_bottom_at": "Γ", "distance_to_the_next_conduction_band_eV": 2.66, "hole_mass_mₑ": 3.0, "hole_masses_by_direction_mₑ": {"along c": 1.3, "normal to the bc plane": 6.2, "along b": 12}, "hole_density_of_states_mass_mₑ": 7.7, "effective_density_of_valence_states_at_300_K_per_cm3": 5.4e+20, "valence_top_at": "near k = (0.38, 0, 0.36)", "distance_to_the_next_valence_band_eV": 0.0}, "structure": {"cell": {"a": 7.131, "b": 11.547, "c": 5.406, "beta": 111.38}, "sites": [["Li", "4e", 0, 0.0901, 0.25], ["N", "8f", 0.1993, 0.3664, 0.5973], ["H", "8f", 0.1602, 0.361, 0.3974], ["H", "8f", 0.1353, 0.2982, 0.6571], ["H", "8f", 0.139, 0.4402, 0.6383], ["Cl", "4e", 0, 0.8844, 0.25]], "relaxed_in": "r²SCAN+rVV10", "starting_structure": "a calculated one from the Alexandria database"}, "ground_state": {"method": "r²SCAN+rVV10", "program": "dft", "energy_above_hull_meV_per_atom": 21, "magnetic_order": "none"}, "notes_on_the_results": {"notes": ["The remaining notes are on the crystal's structure and ground state.", "The crystal's relaxation moved far from the starting structure."]}, "run_times": {"this_property": ["r²SCAN+rVV10 single point with band energies, 5 runs (20 atoms, 48 k-points): from 7 s (bands at 76 k-points) to 20 s (bands at 320 k-points) on 16 vCPUs (Intel Xeon), summing to 57 s.", "r²SCAN+rVV10 single point with band energies (20 atoms, 48 k-points, bands at 1 k-point): 11 s on 4 vCPUs (Intel Xeon).", "BoltzTraP2, band interpolation and Boltzmann transport (20 atoms, 6 bands, 582 irreducible k-points): 8 s on 4 vCPUs (AMD EPYC).", "Together these used 16 vCPU-minutes."]}}